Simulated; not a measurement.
{"formula": "CuCl", "space_group": "F-43m", "property": "the elastic constants, and the bulk, shear and Young's moduli", "method": {"name": "small strains, starting from the crystal as relaxed in PBE+D3", "program": "our DFT code", "run_in": "PBE+D3", "as_run": ["Our DFT code strained the relaxed crystal, in PBE+D3."], "in_general": "The cell is strained slightly along each independent direction, its atoms are relaxed, and the elastic constants are read from the stresses, in the ground state's own method and magnetic order. The moduli are Hill's means for a dense polycrystal at 0 K. They say how a perfect crystal gives at first, and nothing of when it yields or breaks. Our DFT code, VASP or ABINIT gives the forces and stresses, and our own scripts fit the constants to them. Outside our DFT code they also relax the atoms, and they correct VASP's stress for its cutoff."}, "notes": ["Our DFT code strained the relaxed crystal, in PBE+D3."], "values": {"bulk_modulus_in_GPa": 57, "shear_modulus_in_GPa": 9, "Young's_modulus_in_GPa": 25}, "structure": {"cell": {"a": 5.336}, "sites": [["Cu", "4a", 0, 0, 0], ["Cl", "4c", 0.25, 0.25, 0.25]], "relaxed_in": "PBE+D3", "starting_structure": "a measured one from the Crystallography Open Database"}, "notes_on_the_results": {"notes": ["Elastic constants in GPa (atoms relaxed under strains of about 1%): C₁₁ = 63.5, C₁₂ = 53.8, C₄₄ = 12.6.", "A polycrystal, by Hill's mean: bulk modulus 57.1 GPa, shear modulus 8.6 GPa, Young's modulus 24.5 GPa, Poisson's ratio 0.43."]}, "run_times": {"this_calculation": ["Our DFT code, PBE+D3 relaxation in a fixed cell for the elastic constants, 2 runs (2 atoms, 11×11×11 k-mesh, 3 steps): 25 s each on 4 vCPUs (Intel Xeon)."]}}